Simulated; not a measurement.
{"material": "Fm-3m YSe(100) on I4₁md NbAs(001)", "family": "joints between two conductors", "design": {"substrate": "NbAs", "film": "YSe", "fit": 1}, "method": "One abrupt interface between two stoichiometric slabs in vacuum, at 0 K, with the film strained to the substrate. Indices are on the axes of each space group's standard setting. Each crystal was relaxed beforehand in r²SCAN+rVV10 in VASP. The learned potential PET-MAD ranked its faces and endings, and with D3 chose the arrangement, and but for magnetic metals and some other magnets set the film's thinning and inner displacements and each slab's far face, which DFT holds as they are. On earlier builds of our DFT code (PAW, 480 eV, dipole correction), r²SCAN+rVV10 first relaxed up to 6 Å on each side of the interface, and the same atoms of each slab alone, for up to three pairs of endings. The reported pair is the one that then had the highest work of separation less the cost of its two cuts, which is the potential's less what the bare slabs gain in DFT. The (001) of NbAs is cut with its metal outermost. Wherever its bare slab's outer plane isn't yet wholly of As, the method starts that slab again with its outer bilayer slid and turned over, so that each Nb lies over an atom of As in the next bilayer, and each As over one of Nb. The film is then joined to the substrate again. PET-MAD, with D3, tries 48 placings of the two relaxed slabs as rigid bodies, and r²SCAN+rVV10 relaxes the best. That cell ends 1.30 J/m² below the first, so it's reported, and its positions from the learned potential are that placing's. In the reported joined cell, NbAs's outer plane is wholly of As. The other bare slab is the search's own, and may not be its lowest.", "check_against_measurements": {"summary": "The works were compared with published values for 30 pairs. The 6 pairs of solid elements, whose values rest on estimated surface energies, were 0.27 J/m² off (root mean square), but the 24 of a metal on a carbide, nitride or boride, mostly measured as liquid drops and then raised by 28% (the median by which the solid metals' calculated surface energies exceed their liquids' measured surface tensions), were 1.3 J/m² too high on average, and their differences hardly beat predicting none (1.15 against 1.26 J/m²). The work functions of 41 faces, nearly all of elements, were 0.31 eV off, and 0.11 eV too low on average. Works between other compounds, and the distance, are unchecked. About a fifth of the library was added after this comparison: most of its magnets, ordered alloys and semimetals, every crystal of over 24 atoms, and those with Pr, Nd or a noble gas.", "properties": {"work of separation": {"bar": "missed, with an error in a change of 1.18 J/m², against a bar of 0.45 and 1.44 for predicting no change", "least_change_taken_as_resolved": "1.45 J/m²"}, "contact potential": {"bar": "missed, with an error in a change of 0.41 eV, against a bar of 0.30 and 0.82 for predicting no change", "least_change_taken_as_resolved": "0.45 eV"}}}, "warnings": ["Nothing tests how far the two crystals would react in time, or whether this interface could be grown. Other faces, endings or oxygen contents can give very different values."], "caution": "Some of these results are doubtful; see the notes after them.", "substrate": {"formula": "NbAs", "space_group": "I4_1md", "lattice_lengths_A": [3.454, 3.454, 11.718], "face": "(001)", "cells_in_the_ending": 1, "outer_planes_before_relaxing": "Nb, As at 1.0 Å, Nb at 2.9 Å", "on_the_relaxed_bare_face": "each element's outermost atom lies at a depth of 0.0 Å for As and 1.0 Å for Nb", "bare_work_function_eV": 4.43}, "film": {"formula": "YSe", "space_group": "Fm-3m", "lattice_lengths_A": [5.742, 5.742, 5.742], "face": "(100)", "cells_in_the_ending": 1, "outer_planes_before_relaxing": "YSe, YSe at 2.9 Å", "on_the_relaxed_bare_face": "each element's outermost atom lies at a depth of 0.0 Å for Se and 0.7 Å for Y", "note": "The lattice lengths are the unstrained crystal's, and the bare levels the strained film's.", "bare_work_function_eV": 3.19}, "fit": "4 cells of YSe(100) on 5 of NbAs(001), with [01-1] along [2-10], in 59.6 Å² and 80 atoms; the film is strained by −4.9% and −4.9% in the plane and +0.5% along its normal", "values": {"work_of_separation_J_per_m2": 1.35, "shortest_distance_across_A": 2.83, "contact_potential_eV": -1.23}, "standard_errors": {}, "definitions": {"work_of_separation_J_per_m2": "The energy to part the interface into two relaxed slabs, with the film still strained.", "shortest_distance_across_A": "The shortest distance between an atom of the substrate and one of the film.", "contact_potential_eV": "The film's work function less the substrate's, on the bare faces that join."}, "search": ["the learned potential PET-MAD, with D3's dispersion, relaxed 32 placings, and has a work of separation of 2.21 J/m² for the first joined cell, against its own bare slabs", "NbAs ends, before relaxing and in one cell of its face, in Nb, As at 1.0 Å, Nb at 2.9 Å", "YSe ends, before relaxing and in one cell of its face, in YSe, YSe at 2.9 Å"], "other_endings": [], "bonding": "shortest distance across 2.83 Å (Y–As, the film's atom first); contacts within 1.17 times their covalent radii and 0.7 Å of both atoms' shortest: Y–As 15.1 per nm² at 2.83–3.21 Å, Y–Nb 1.7 per nm² at 3.06 Å", "structure": {"cell_A": [[3.454, 6.907, 0.0], [-6.907, 3.454, 0.0], [0.0, 0.0, 38.4]], "symbols": "As Nb As Nb As Nb As Nb As Nb As Nb As Nb As Nb As Nb As Nb As Nb As Nb As Nb As Nb As Nb As Nb As Nb As Nb As Nb As Nb Y Se Y Se Y Se Y Se Y Se Y Se Y Se Y Se Y Se Y Se Y Se Y Se Y Se Y Se Y Se Y Se Y Se Y Se Y Se Y Se", "substrate_atoms": 40, "positions_from_the_learned_potential_A": [[-1.73, 5.17, 6.64], [-3.45, 3.45, 7.56], [-3.45, 5.17, 9.56], [-1.73, 3.45, 10.54], [-3.45, 3.45, 12.47], [-1.73, 5.18, 13.41], [-1.73, 8.63, 16.22], [-3.45, 6.9, 15.22], [-1.73, 8.63, 6.64], [-3.45, 6.9, 7.56], [-3.45, 8.63, 9.56], [-1.73, 6.9, 10.54], [-3.45, 6.9, 12.47], [-1.73, 8.63, 13.41], [-1.73, 5.18, 16.22], [-3.45, 10.36, 15.22], [-5.18, 5.17, 6.64], [-3.45, 10.35, 7.56], [0.0, 1.72, 9.56], [-5.18, 3.45, 10.54], [-3.45, 10.36, 12.47], [-5.18, 5.18, 13.41], [1.73, 5.18, 16.22], [0.0, 6.9, 15.22], [1.72, 5.17, 6.64], [0.0, 3.45, 7.56], [0.0, 5.17, 9.56], [-5.18, 6.9, 10.54], [0.0, 3.45, 12.47], [1.73, 5.18, 13.41], [-5.18, 5.18, 16.22], [0.0, 3.45, 15.22], [-1.73, 1.72, 6.64], [0.0, 6.9, 7.56], [0.0, 8.63, 9.56], [1.73, 6.9, 10.54], [0.0, 6.9, 12.47], [-1.73, 1.72, 13.41], [-1.73, 1.72, 16.22], [-3.45, 3.45, 15.22], [-3.79, 3.79, 31.21], [-1.2, 4.65, 31.76], [-1.19, 4.65, 28.73], [-3.78, 3.78, 28.45], [-3.78, 3.79, 25.67], [-1.19, 4.65, 25.67], [-1.19, 4.65, 22.31], [-3.78, 3.78, 22.86], [-3.78, 3.79, 20.01], [-1.19, 4.65, 19.31], [-2.06, 7.24, 31.21], [0.53, 8.1, 31.76], [0.53, 8.1, 28.73], [-2.06, 7.24, 28.45], [-2.05, 7.24, 25.67], [0.54, 8.1, 25.67], [0.54, 8.1, 22.31], [-2.05, 7.24, 22.86], [-2.05, 7.24, 20.01], [0.54, 8.1, 19.31], [-0.33, 2.06, 31.21], [-4.65, 6.38, 31.76], [-4.65, 6.37, 28.73], [-0.33, 2.06, 28.45], [-0.33, 2.06, 25.67], [-4.64, 6.38, 25.67], [-4.64, 6.38, 22.31], [-0.33, 2.06, 22.86], [-0.33, 2.06, 20.01], [-4.64, 6.38, 19.31], [1.39, 5.51, 31.21], [-2.92, 9.83, 31.76], [-2.92, 9.83, 28.73], [1.4, 5.51, 28.45], [1.4, 5.51, 25.67], [-2.92, 9.83, 25.67], [-2.92, 9.83, 22.31], [1.4, 5.51, 22.86], [1.4, 5.51, 20.01], [-2.92, 9.83, 19.31]], "relaxed_positions_A": [[-1.73, 5.17, 6.64], [-3.45, 3.45, 7.56], [-3.45, 5.17, 9.56], [-1.73, 3.45, 10.54], [-3.46, 3.46, 12.45], [-1.73, 5.19, 13.43], [-1.75, 8.69, 16.22], [-3.55, 6.98, 15.22], [-1.73, 8.63, 6.64], [-3.45, 6.9, 7.56], [-3.45, 8.63, 9.56], [-1.73, 6.9, 10.54], [-3.46, 6.91, 12.48], [-1.71, 8.62, 13.42], [-1.83, 5.23, 16.25], [-3.57, 10.39, 15.22], [-5.18, 5.17, 6.64], [-3.45, 10.35, 7.56], [0.0, 1.72, 9.56], [-5.18, 3.45, 10.54], [-3.46, 10.35, 12.48], [-5.19, 5.18, 13.42], [1.66, 5.21, 16.35], [-0.05, 6.92, 15.23], [1.72, 5.17, 6.64], [0.0, 3.45, 7.56], [0.0, 5.17, 9.56], [-5.18, 6.9, 10.54], [-0.01, 3.46, 12.48], [1.74, 5.18, 13.44], [-5.25, 5.19, 16.22], [-0.06, 3.53, 15.23], [-1.73, 1.72, 6.64], [0.0, 6.9, 7.56], [0.0, 8.63, 9.56], [1.73, 6.9, 10.54], [0.0, 6.91, 12.47], [-1.72, 1.72, 13.42], [-1.82, 1.81, 16.22], [-3.52, 3.51, 15.11], [-3.64, 3.64, 30.81], [-1.05, 4.51, 31.36], [-1.05, 4.5, 28.32], [-3.64, 3.64, 28.05], [-3.64, 3.64, 25.26], [-1.05, 4.51, 25.26], [-1.05, 4.5, 22.41], [-3.64, 3.64, 22.34], [-3.61, 3.63, 18.17], [-1.09, 4.42, 19.53], [-1.91, 7.1, 30.81], [0.68, 7.96, 31.36], [0.68, 7.96, 28.32], [-1.91, 7.09, 28.05], [-1.91, 7.1, 25.26], [0.68, 7.96, 25.26], [0.68, 7.97, 22.4], [-1.91, 7.1, 22.25], [-1.87, 7.05, 18.51], [0.66, 8.01, 19.5], [-0.19, 1.92, 30.81], [-4.5, 6.23, 31.36], [-4.5, 6.23, 28.32], [-0.19, 1.91, 28.05], [-0.18, 1.92, 25.26], [-4.5, 6.23, 25.26], [-4.5, 6.23, 22.41], [-0.18, 1.91, 22.26], [-0.13, 1.89, 18.49], [-4.42, 6.14, 19.52], [1.54, 5.37, 30.81], [-2.78, 9.69, 31.36], [-2.78, 9.68, 28.32], [1.54, 5.37, 28.05], [1.54, 5.37, 25.26], [-2.77, 9.69, 25.26], [-2.77, 9.69, 22.4], [1.54, 5.37, 22.23], [1.56, 5.35, 19.21], [-2.68, 9.71, 19.5]], "largest_force_eV_per_A": 0.074}, "notes_on_the_results": {"warnings": ["The joined cell has rearranged, moving an atom of Nb in NbAs by 2.2 Å and an atom of Y in YSe by 1.3 Å, and another search could end elsewhere.", "Alone, the slab of NbAs has rearranged, moving an atom of Nb by 2.1 Å, much as in the joined cell. Its bare levels are that slab's, and the work is measured against it.", "The new slab is one more start, and not a search of the face's reconstructions, and the second joined cell is one more placing. A lower joined cell would have a higher work, and could have another line-up and dipole. The comparison with measurements had each search's own bare slabs and joined cell, so it doesn't test a work that is found this way."]}, "run_times": ["structure search with the learned potential PET-MAD and D3 (80 atoms): 100 s on 16 vCPUs (AMD EPYC).", "r²SCAN+rVV10 relaxation of a slab in our DFT code, 3 runs (40 to 80 atoms): 72 to 302 s each on 16 vCPUs (AMD EPYC, Intel Xeon).", "r²SCAN+rVV10 single point of a slab in our DFT code, 3 runs (40 to 80 atoms): 49 to 166 s each on 16 vCPUs (Intel Xeon).", "r²SCAN+rVV10 single point of a slab in our DFT code, 2 runs (80 atoms): 401 to 498 s each on 16 vCPUs (Intel Xeon).", "r²SCAN+rVV10 single point of a slab in our DFT code, 3 runs (40 atoms): 35 to 69 s each on 8 vCPUs (AMD EPYC, Intel Xeon).", "r²SCAN+rVV10 relaxation of a slab in our DFT code, 2 runs (40 to 80 atoms): 48 to 319 s each on 8 vCPUs (AMD EPYC).", "search of a film's placings with the learned potential PET-MAD and D3 (80 atoms): 39 s on 16 vCPUs (Intel Xeon)."]}